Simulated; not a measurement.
{"step": "CF3C(O)2CHC(O)CF(O)O* → CF3C(O)2CHCO* + OCFO*", "face": "Cu(111)", "about": "Part of a network of reactions for the thermal atomic layer deposition of Cu on itself. The slab was cut from the crystal at rev-vdW-DF2's lattice (a = 3.608 Å), and is 6.2 Å thick, with its lowest 50% of atoms held. In rev-vdW-DF2's tests of this slab with Cl, CO and an adatom, a finer k-mesh than the energies' moved an energy of adsorption by up to 0.02 eV (1.4%), a wider cell (where the site was the same) by 0.03 eV (2.2%), and more held layers by 0.04 eV (3.0%), where the percentages are of those energies' mean size.", "method": "Plane-wave PAW DFT in our DFT code. rev-vdW-DF2 made the structures and vibrations, from starts that learned potentials proposed, and r²SCAN+rVV10, optB88-vdW and RPBE are single points on those structures. optB88-vdW is close kin to rev-vdW-DF2, so their agreement shows little, and RPBE has no dispersion, so it binds large fragments too weakly. A star marks what is adsorbed. Each fragment is alone in its cell on a clean face, where a film that grows is crowded and rough. Energies are electronic, with no zero-point energy unless they say so. The slab is Cu100, with its lowest 50 atoms held, in a cell of 1.41 nm² by 22.5 Å, with a dipole correction. Its k-mesh is 2×2 shifted for structures and 3×3 shifted for energies, which are extrapolated from a Gaussian smearing of 0.2 eV. Each energy had a search for lower electronic states. rev-vdW-DF2's also tested for a magnet, and the other methods have spin only where it found one. Wavenumbers are with the slab held still, so by the reduced mass the stretch of a bond to one of its atoms is too low, by up to about half where that atom is much the lighter. Reactants and products are each at their lowest found, and apart, from runs that aren't among those timed here. Atoms count as bonded within 1.22 times the sum of their covalent radii plus 0.1 Å, and hollows of different stacking aren't told apart.", "search": "The learned potential PET-MAD began 18 scans and 40 guesses with the bonds half made, and refined the lowest, which it also tried at 24 other places. Another learned potential climbed from 32 copies of the lowest tops. DFT tried 3 of the lowest paths, and a lower one may exist. Moves between sites and conformers are taken to be faster than the step. One calculator jumped between all these structures, which is the likely cause of any warning on its trajectory's energy.", "known_errors": ["Against 15 barriers of small molecules on Ru, Rh, Ir and NiAl, derived from measurements (three are those of functionals that match molecular beams, one of them RPBE), the mean absolute error was 0.41 eV (46% of the mean size) in rev-vdW-DF2, 0.50 (55%) in r²SCAN+rVV10, 0.35 (39%) in optB88-vdW and 0.16 (18%) in RPBE. On average rev-vdW-DF2 put the 7 from the gas 0.56 eV (77%) too low, the 5 splittings on the surface 0.29 eV (31%) too low and the 3 recombinations 0.28 eV (22%) too high. In rev-vdW-DF2, 29 differences between them of over 0.2 eV (0.87 on average) were 58% off, and 86% had the right sign. So rev-vdW-DF2 missed our pass mark (0.2 eV and 25%, with differences under 50% off and 85% right in sign). RPBE met it. Trends between faces are barely tested. No measured case had a halogen, a precursor or a large ligand, or was on Mo or a silicide.", "A random 162 steps were searched again on PET-MAD alone, about three times as hard and from another seed. In rev-vdW-DF2 its top was over 0.1 eV lower (about 14% of a typical barrier) in 24, and that much higher in 11. Only 10 of the lower ones were converged saddles that lead to the products, and those were at most 0.5 eV lower.", "As a test of the program alone, VASP made r²SCAN+rVV10 single points on the same structures for 1099 steps of smaller fragments without spin. Its barriers differed from our DFT code's by a mean 0.004 eV (0.6% of their mean size), and by at most 0.03."], "outcome": "The top is a saddle that was converged on DFT's forces, with a negative curvature along its mode. DFT relaxations from its two sides gave the structures before and after it. Those could stop at 0.05 eV/Å, so either may be a shelf and no true minimum.", "top_above_the_reactants_eV": {"rev-vdW-DF2": 0.54, "r²SCAN+rVV10": 0.75, "optB88-vdW": 0.5, "RPBE": 0.34, "range": "0.41 eV, 77% of their mean size (0.25 eV without RPBE)"}, "reaction_energy_eV": {"rev-vdW-DF2": -1.02, "r²SCAN+rVV10": -0.74, "optB88-vdW": -1.13, "RPBE": -1.85, "range": "1.11 eV, 94% of their mean size (0.39 eV without RPBE)", "signs": "agree"}, "rates": {"about": "By transition-state theory, at kT/h over the highest in free energy of the top and the two sides, with no tunnelling, diffusion or count of equivalent paths. Where two fragments meet, a constant is per site, and is to be multiplied by both coverages. The adsorbate's atoms vibrate harmonically on a rigid slab, with imaginary modes and those under 50 cm⁻¹ raised to that, which understates the entropy of what is loosely bound.", "°C": [200, 300, 400], "forward": {"rev-vdW-DF2_zero_point_change_to_the_top_eV": -0.05, "rev-vdW-DF2_prefactor_over_the_top_at_300_°C_per_s": "2.5e+13", "log10_rate_constant_per_s": {"rev-vdW-DF2": [8.1, 9.1, 9.8], "r²SCAN+rVV10": [5.9, 7.3, 8.2], "optB88-vdW": [8.5, 9.4, 10.1], "RPBE": [10.2, 10.8, 11.3], "range": [4.3, 3.5, 3.1], "range_without_RPBE": [2.6, 2.1, 1.9]}}, "backward": {"rev-vdW-DF2_zero_point_change_to_the_top_eV": -0.04, "rev-vdW-DF2_prefactor_over_the_top_at_300_°C_per_s": "4.3e+10", "log10_rate_constant_per_s": {"rev-vdW-DF2": [-5.4, -2.7, -0.7], "r²SCAN+rVV10": [-4.7, -2.1, -0.2], "optB88-vdW": [-6.2, -3.3, -1.3], "RPBE": [-12.3, -8.3, -5.5], "range": [7.6, 6.2, 5.3], "range_without_RPBE": [1.5, 1.2, 1.1]}}}, "in_rev-vdW-DF2": {"apart": {"CF3C(O)2CHC(O)CF(O)O*": "O to 1 Cu; C to 1 Cu (×2); O to 2 Cu (×3); O to 3 Cu", "OCFO*": "O to 1 Cu (×2)", "CF3C(O)2CHCO*": "O to 2 Cu (×2)"}, "along_the_path": {"before": {"eV_against_the_top_on_the_structures_mesh": -0.4, "parting_C2–C12_Å": 1.6, "bonded": "O to 1 Cu (×2); C to 1 Cu (×2); O to 2 Cu (×3)"}, "top": {"eV_against_the_top_on_the_structures_mesh": 0.0, "parting_C2–C12_Å": 2.02, "bonded": "O to 1 Cu (×3); C to 1 Cu; O to 2 Cu (×2)"}, "after": {"eV_against_the_top_on_the_structures_mesh": -1.55, "parting_C2–C12_Å": 3.53, "bonded": "O to 2 Cu (×2); O to 1 Cu (×2)"}}, "at_the_top": {"bonds_to_the_slab_Å": {"O1–Cu(s)": [2.03], "C3–Cu(s)": [2.36], "O6–Cu(s)": [1.96, 2.12], "O7–Cu(s)": [1.97, 2.04], "O13–Cu(s)": [1.95], "O14–Cu(s)": [1.99]}, "own_bonds_Å": {"O1–C2": 1.24, "C2–C3": 1.39, "C3–C5": 1.55, "C5–O6": 1.4, "C5–O7": 1.41, "C5–C8": 1.56, "C8–F9": 1.35, "C8–F10": 1.35, "C8–F11": 1.35, "C12–O13": 1.28, "C12–O14": 1.33, "C12–F15": 1.37}, "bader_charge_e": -2.39, "bader_charges_e": {"O1": -1.07, "C2": 0.73, "C3": -0.1, "C5": 1.05, "O6": -1.05, "O7": -1.03, "C8": 1.77, "F9": -0.63, "F10": -0.63, "F11": -0.63, "C12": 1.92, "O13": -1.11, "O14": -1.1, "F15": -0.61}, "work_function_eV": {"clean": 5.04, "with_it": 5.92}, "d_band_centre_of_the_bonded_atoms_when_clean_eV": -2.45, "largest_move_of_a_slab_atom_Å": 0.25, "wavenumbers_cm-1": "561i 43 52 58 81 92 112 139 165 191 212 222 248 266 282 289 306 311 380 396 460 479 505 527 572 586 601 631 670 714 758 803 870 925 957 1001 1060 1110 1116 1124 1206 1267 1320 1584 3101", "structure_Å": "O1 0.00 0.00 2.04; C2 -1.22 -0.07 2.26; C3 -2.17 -1.07 2.25; H4 -3.16 -0.84 2.65; C5 -1.83 -2.58 2.18; O6 -0.61 -2.80 1.53; O7 -2.92 -3.19 1.55; C8 -1.71 -3.19 3.61; F9 -2.85 -3.01 4.31; F10 -1.48 -4.52 3.54; F11 -0.70 -2.62 4.30; C12 -2.09 1.75 2.41; O13 -1.18 2.53 1.97; O14 -3.21 1.50 1.74; F15 -2.30 1.84 3.76; Cu(s) 0.30 0.26 0.05; Cu(s) -2.46 0.07 0.20; Cu(s) 0.13 -4.23 0.16; Cu(s) -0.98 -1.95 -0.20; Cu(s) -2.43 -4.33 0.01; Cu(s) -3.74 -2.08 0.05; Cu(s) -1.03 2.50 0.02; Cu(s) -3.69 2.43 0.06"}}, "notes": ["Whatever has over nine atoms other than H is in a wider cell than the rest. Each energy is taken against its own cell's clean slab."], "run_times": ["a search for a fragment's poses with the learned potential PET-MAD (115 atoms): 1,360 s on 16 vCPUs (AMD EPYC).", "a search for a step's saddles with the learned potential PET-MAD (115 atoms): 2,310 s on 16 vCPUs (Intel Xeon).", "rev-vdW-DF2 search for a saddle and its ends in our DFT code, with the learned potential PET-MAD choosing the steps (115 atoms): 1,401 s on 16 vCPUs (AMD EPYC).", "rev-vdW-DF2 relaxation of a slab in our DFT code (100 atoms): 52 s on 16 vCPUs (AMD EPYC).", "rev-vdW-DF2 single point on a slab in our DFT code, with a search for lower electronic states, 3 runs (100 to 115 atoms): 53 to 1,663 s each on 16 vCPUs (AMD EPYC, Intel Xeon).", "r²SCAN+rVV10 single point on a slab in our DFT code, with a search for lower electronic states, 2 runs (100 to 115 atoms): 388 to 409 s each on 16 vCPUs (AMD EPYC, Intel Xeon).", "optB88-vdW single point on a slab in our DFT code, with a search for lower electronic states, 2 runs (100 to 115 atoms): 93 to 138 s each on 16 vCPUs (AMD EPYC, Intel Xeon).", "RPBE single point on a slab in our DFT code, with a search for lower electronic states, 2 runs (100 to 115 atoms): 48 to 75 s each on 16 vCPUs (AMD EPYC).", "searches for saddles and their ends with a learned potential, and not DFT (115 atoms): 25 s on one shared H100.", "rev-vdW-DF2 force constants of an adsorbate by finite differences in our DFT code, 3 runs (115 atoms): 1,256 to 3,783 s each on 16 vCPUs (AMD EPYC, Intel Xeon)."]}